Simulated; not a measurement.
{"property": "binding energies and charge levels of a defect pair", "host": "zinc-blende AlAs", "formula": "AlAs", "space_group": "F-43m", "defect": "Si on a site of Al next to Te on a site of As", "symbol": "Si_Al–Te_As", "method": "The defects' values and the gaps are calculated by DFT, and not measured. The main ones are the hybrid HSE06's, with r²SCAN's beside them where those were obtained. The program is the DFT code (and for some runs version 0.2.0), a plane-wave PAW code, at 420 eV, with one mean-value k-point in each supercell. In every functional the cell is held at r²SCAN's lattice, and the host's sites and the distances between them are r²SCAN's. At each charge r²SCAN relaxed many starts in the small cell (sites, bonds made or broken, spins and random moves), and the best of those in the main cell. HSE06 then relaxed the best few at the charges that might be stable, with further starts where a carrier might settle on one atom. In the main cell the lowest states' energies add r²SCAN's change from that k-point to a 2×2×2 mesh. Charged cells have Kumagai and Oba's correction (Phys. Rev. B 89, 195205), by our own code, with the static permittivity. Band edges are the perfect crystal's in the same functional, a hybrid's from a coarse mesh plus r²SCAN's change to a fine one, and they aren't shifted to the measured gap. As a check of the size, r²SCAN's lowest structures were relaxed again in the large cell. There is no spin–orbit coupling, dispersion term or vibrational energy. Each run's spin is collinear and fixed. Open shells with no net spin were tried only on dangling bonds in a covalent crystal, or where some moments had turned over by themselves. Holes on separate anions were mostly tried only with parallel spins, so their net spin is undecided.", "known_error": "Against 60 measured levels of pairs, most of them in Si and none a deep one in an oxide, this method's HSE06 missed by 0.09 eV on average and by at most 0.42, so close levels or spins may be in the wrong order, and 14 of the 60 came out metastable or at or beyond a band's edge. Against 18 measured binding energies HSE06 missed by 0.21 eV on average and by at most 0.74, nearly always binding too strongly. Other functionals' values weren't checked against measurements. Levels in wide-gap oxides and nitrides are probably less sure, since they move with the share of exact exchange. The large cell moved about 95% of r²SCAN's levels and bindings by 0.09 eV or less, though it tends to move a layered host's further. Searching 61 defects again, with three times the random moves, found a lower state in HSE06 for 5 of them, by 0.2 to 0.5 eV, and at 7 of 183 stable charges.", "definitions": "The two parts are nearest neighbours of their kinds of site, and an interstitial lies beside its partner or on an atom beside it. A binding energy is the separate parts' energy less the pair's, so it's positive where they attract. At a fixed charge the parts share it in the cheapest way that their counted states allow, which may leave a hole (h⁺) or an electron (e⁻) to the crystal. At a given Fermi level each has its own stable charge, and electrons come and go at that level. A neutral defect is the lowest of its neutral state and its charged ones with their carriers given to the crystal, at the band's edge or self-trapped. Each charge has the lowest sites, shape and spin that were found for it, so a level may join states on unlike sites. Levels are thermodynamic. Stable charges, structures and unlabelled values are HSE06's. A level at or just beyond an edge is of a localised state, and may lie inside the real gap, above all where HSE06's is too narrow. Another functional's values are for the same charges, from its own valence band, and may lie outside its own gap. They're left out where no such state was obtained in it, or its lowest isn't counted. A state isn't counted if a carrier has over 30% of its weight spread on the far half of the atoms, so shallow, hydrogen-like levels are missing, and such a donor or acceptor shows as charged across the gap. Nor is one in which the host breaks down at an extreme charge, by joining its anions with more holes than the parts bring or by further atoms leaving their sites, though most that have a milder charge's shape do count, as do most pairs with v_O at +2. Such states weren't searched in full. A state's energy is its cell's less the perfect cell's, with its electrons exchanged at the valence band's top and no reservoir for its atoms. Its nearest atoms are in Å from its middle. An atom's moment is the spin in its share of the cell, which can be a neighbour's dangling bond's. A small v is a vacancy.", "notes_with_values_in_HSE06_unless_they_name_another_method": [], "band_gap_eV": {"HSE06": 2.09, "r2SCAN": 1.82}, "binding_energies": {"at_fixed_charge": [{"reaction": "Si_Al(+1) + Te_As(+1) → Si_Al–Te_As(+2)", "binding_eV": {"HSE06": -0.57, "r2SCAN": -0.55, "r2SCAN_in_the_large_cell": -0.55}}, {"reaction": "Si_Al(+1) + Te_As(+1) + 2 e⁻ → Si_Al–Te_As(0)", "binding_eV": {"HSE06": 1.02}}], "by_fermi_level_in_HSE06": [{"fermi_level": "the valence band's top", "reaction": "Si_Al(+1) + Te_As(+1) → Si_Al–Te_As(+2)", "binding_eV": {"HSE06": -0.57}}, {"fermi_level": "mid-gap", "reaction": "Si_Al(+1) + Te_As(+1) → Si_Al–Te_As(+2)", "binding_eV": {"HSE06": -0.57}}, {"fermi_level": "the conduction band's bottom", "reaction": "Si_Al(+1) + Te_As(+1) + 2 e⁻ → Si_Al–Te_As(0)", "binding_eV": {"HSE06": 1.02}}], "between_neutral_defects_in_HSE06": {"binding_eV": {"HSE06": 1.02}, "with_their_carriers_in_the_crystal": ["Si_Al(+1)", "Te_As(+1)"]}, "further_apart_in_r2SCAN": {"charge": 2, "about": "Some pairings beyond nearest neighbours, on the nearest pair's kinds of site, each relaxed once at its spin, with no search. A negative energy means that it's bound more strongly.", "pairings": [{"sites_apart_Å": 4.71, "energy_above_the_nearest_pair_eV": {"r2SCAN": -0.25}}]}}, "stable_charges_in_HSE06": [2, 0], "charge_transition_levels": [{"transition": "(+2/0)", "above_valence_band_eV": {"HSE06": 1.3, "r2SCAN": 1.08, "r2SCAN_in_the_large_cell": 1.08}, "below_conduction_band_in_HSE06_eV": 0.79}], "levels_of_metastable_charges_between": [{"transition": "(+2/+1)", "above_valence_band_eV": {"HSE06": 1.54, "r2SCAN": 1.27}, "below_conduction_band_in_HSE06_eV": 0.55}, {"transition": "(+1/0)", "above_valence_band_eV": {"HSE06": 1.06, "r2SCAN": 0.89}, "below_conduction_band_in_HSE06_eV": 1.04}], "parts_alone": {"Si_Al": {"stable_charges_in_HSE06": [1], "charge_transition_levels": [], "levels_at_or_just_beyond_an_edge_in_HSE06": [{"transition": "(+1/-1)", "above_valence_band_eV": {"HSE06": 2.14, "r2SCAN": 1.92, "r2SCAN_in_the_large_cell": 1.92}, "below_conduction_band_in_HSE06_eV": -0.05}]}, "Te_As": {"stable_charges_in_HSE06": [1], "charge_transition_levels": []}}, "states": [{"method": "HSE06, with r²SCAN's change to the finer mesh in its energy", "charge": 2, "stable_for_fermi_levels_eV": [0.0, 1.3], "net_spin_μB": 0, "structure": "One Te lies on a 4-fold site of As, with 1 Si at 2.60 Å and 3 Al at 2.73 Å. One Si lies on a 4-fold site of Al, with 3 As at 2.37 Å and 1 Te at 2.60 Å. Those two atoms are 2.60 Å apart.", "energy_eV": {"HSE06": -2225.396}, "of_which_Kumagai_Oba_correction_eV": 0.514, "nearest_atoms": ["Te 0.75 0.75 0.75", "Si -0.75 -0.75 -0.75", "As 0.75 -2.05 -2.05", "As -2.05 0.75 -2.05", "As -2.05 -2.05 0.75", "Al 2.34 -0.79 2.34", "Al 2.34 2.34 -0.79", "Al -0.79 2.34 2.34"]}, {"method": "HSE06, with r²SCAN's change to the finer mesh in its energy", "charge": 1, "stable_for_fermi_levels_eV": null, "net_spin_μB": 1, "structure": "One Te lies on a 4-fold site of As, with 3 Al at 2.65 Å and 1 Si at 3.20 Å. One Si lies 0.91 Å from a 4-fold site of Al, with 3 As at 2.36 Å. Those two atoms are 3.20 Å apart. Its largest moments, in μB, are 0.48 on Si.", "energy_eV": {"HSE06": -2223.858}, "of_which_Kumagai_Oba_correction_eV": 0.143}, {"method": "HSE06, with r²SCAN's change to the finer mesh in its energy", "charge": 0, "stable_for_fermi_levels_eV": [1.3, 2.09], "net_spin_μB": 0, "structure": "One Te lies on a 4-fold site of As, with 3 Al at 2.63 Å. One Si lies between the sites, with 3 As at 2.41 Å and 3 Al at 2.93 to 2.94 Å. A 4-fold site of Al is empty, 2.29 Å from the Te and 1.43 Å from the Si. Those two atoms are 3.72 Å apart.", "energy_eV": {"HSE06": -2222.803}, "of_which_Kumagai_Oba_correction_eV": 0, "nearest_atoms": ["Te 1.16 1.16 1.16", "Si -0.99 -0.99 -0.99", "As -1.58 1.27 -1.58", "As -1.59 -1.58 1.27", "As 1.26 -1.58 -1.59", "Al -0.20 2.75 2.75", "Al 2.75 2.75 -0.20", "Al 2.75 -0.20 2.75", "Al -2.99 -0.20 -2.99", "Al -2.99 -2.99 -0.20", "Al -0.20 -2.99 -2.99"], "next_state_found": {"method": "HSE06", "higher_by_eV": {"HSE06": 1.02}, "net_spin_μB": 2, "structure": "One Te lies on a 4-fold site of As, with 3 Al at 2.64 to 2.65 Å and 1 Si at 3.03 Å. One Si lies 0.70 Å from a 4-fold site of Al, with 3 As at 2.43 Å and 1 Te at 3.03 Å. Those two atoms are 3.03 Å apart. Its largest moments, in μB, are 0.67 on Si, 0.16 on As, 0.16 on As and 0.14 on As."}}], "search": {"charges_tried": [-2, -1, 0, 1, 2, 3, 4], "r2SCAN_relaxations_in_the_small_cell": 368, "r2SCAN_relaxations_in_the_main_cell": 32, "HSE06_relaxations": 9}, "host_crystal": {"lattice": "relaxed in r²SCAN", "primitive_cell_Å": ["2.8390 -2.8390 0.0000", "-2.8390 0.0000 -2.8389", "2.8390 2.8390 0.0000"], "atoms_Å": ["Al 0.0000 0.0000 0.0000", "As 1.4195 -1.4195 -1.4195"], "static_permittivity_in_r2SCAN_xx_yy_zz": [10.2, 10.2, 10.2], "supercells": {"small": {"atoms": 64, "nearest_image_Å": 11.4}, "main": {"atoms": 216, "nearest_image_Å": 17.0, "matrix": [[-3, -6, -3], [-3, 0, 3], [-3, 0, -3]], "k_point": [0.23, -0.23, -0.25]}, "large": {"atoms": 512, "nearest_image_Å": 22.7}}}, "run_times": ["search of many r²SCAN relaxations, four at a time, in the small cell, 11 runs (64 atoms): 780 to 1,976 s each on 16 vCPUs (AMD EPYC).", "r²SCAN relaxation, in the main cell, 34 runs: 5 to 15 s each on one H100.", "HSE06 band edges, in the primitive cell (2 atoms): 7 s on 32 vCPUs (AMD EPYC).", "r²SCAN band edges, in the primitive cell, 2 runs (2 atoms): 5 to 24 s each on 32 vCPUs (AMD EPYC).", "HSE06 relaxation, in the main cell, 10 runs: 11 to 36 s each on one H100.", "r²SCAN single point, in the main cell on 2×2×2 k-points, 14 runs: 8 to 17 s each on one H100.", "r²SCAN single point, in the main cell, 4 runs: 4 to 7 s each on one H100.", "r²SCAN relaxation, in the large cell, 3 runs: 11 to 16 s each on one H100."]}